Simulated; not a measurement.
{"film": "amorphous Al₃O₃N", "guest": "Re", "method": "Plane-wave PAW DFT in our DFT code, at Γ, in fixed periodic cells with one added atom of the guest. Many starts were proposed by a learned potential, and r²SCAN found every structure here, with a cutoff of 330 eV, coarse grids and a held total spin. Energies are single points at those structures, with a free spin and the program's search for lower electronic states, in r²SCAN, r²SCAN+rVV10 and PBEsol at 570 eV, and in HSE06 and DD-PBE0 at 510 eV. (The cutoffs are smooth, and the program's warnings quote their upper ends, 10% higher.) Another method may prefer another site, spin or path than r²SCAN's. DD-PBE0 is PBE0 with 1/ε∞ of exact exchange, here 0.31. A full shell with a wide gap was tested for a magnetic state only in r²SCAN. There is no spin–orbit coupling, and no thermal or zero-point term. A cell's highest filled and lowest empty Kohn–Sham levels are given where they lie at the guest, shifted for its images, which can put them outside the gap.", "cells": "The film is modelled by 6 periodic cells, with no surface, which were chosen from 12 for a low energy and a wide gap. First the learned potential PET-MAD-S 1.6 quenched them from the melt at a median rate of about 60 K/ps, with springs to keep hot anions from pairing. r²SCAN, in an earlier build of our DFT code, then aged each by keeping whichever of over 100 local disturbances lowered it, and r²SCAN+rVV10 relaxed it to zero stress. This record uses 2 of them.", "check_against_measurements": "We found no measured energy of solution or charge level to check these against. Ten ions' bonds in silica, two silicate glasses and As₂Se₃ were a mean of 3.7% from those in X-ray absorption, and mostly too long, which missed our mark of 3%. The measured ions have compensating charges nearby, which these lack, and six are in a glass of another composition.", "known_errors": "Cells scatter by a median 0.14 eV, and in 10 trials another seed's first search moved the stablest energy by a mean of 0.15 eV (each about 6% of a typical one), and at worst by 0.65 eV. In cells four times as large, 9 energies at charge +1 moved by a mean of 0.02 eV (about 1%), 16 at +2 by 0.10 eV (2%), and 10 at higher charges by 0.25 eV (5%), and at worst by 0.53 eV. About a tenth of charged sites have a potential that is centred away from the guest, and can be further off. VASP's r²SCAN, at the same structures, differed from 21 energies of solution by a mean of 0.04 eV (1.5%). A search twice as hard found a site over 0.1 eV lower for 16 of 81 charges, and ended that much higher for 3. Real films have rarer and deeper sites, and other defects, than a few small cells do, and their density may differ.", "film_alone": {"atoms_in_a_cell": {"Al": 48, "N": 16, "O": 48}, "density_g_per_cm3": 3.19, "r²SCAN_permittivity_at_Γ_as_a_median_of_three_cells": {"static": 8.93, "optical": 3.19}, "gap_at_Γ_eV": {"r²SCAN": 3.8, "r²SCAN+rVV10": 3.74, "PBEsol": 3.14, "HSE06": 4.7, "DD-PBE0": 5.99}}, "definitions": "An energy of solution is that of moving one atom from its own crystal (hcp Re, relaxed in each semilocal method on a dense mesh), or from the vacuum, to the lowest site found in a cell. Any electrons go to or from the middle of that method's gap. A real contact sets another Fermi level, and each eV higher adds the charge × 1 eV, so a negative energy needn't mean that the metal dissolves. A charge is the whole cell's, and needn't be the guest's oxidation state. Its images are corrected by Kumagai and Oba's scheme. Charges from 0 to +4 were tried. A learned potential relaxed over 100 starts in a cell, in its voids and its bonds, and at each charge r²SCAN relaxed the lowest few and some others. The guest replaces no atom, so a slow reaction with the film could end lower. A charge has values only if r²SCAN leaves no loose electron, hole or spin in the film in at least half of the cells, though the film's own bonds may take up or give a pair of electrons. A level under 0 or over the gap lies in a band. Two of the film's atoms count as bonded up to 0.33 Å over their covalent radii's sum, unless both are Si, Ge, B or P and they share two or more N, O or C neighbours. A bond is listed as broken or made only if their distance also changes by over 0.5 Å, and a metal's contacts with metals, Si or Ge aren't listed.", "stablest_charge_at_mid-gap": {"r²SCAN": "+2", "r²SCAN+rVV10": "+2", "PBEsol": "+2", "HSE06": "+2", "DD-PBE0": "+2"}, "its_mean_energy_of_solution_eV": {"from_its_crystal": {"r²SCAN": 4.88, "r²SCAN+rVV10": 4.77, "PBEsol": 4.96}, "from_the_free_atom": {"r²SCAN": -2.62, "r²SCAN+rVV10": -3.19, "PBEsol": -3.82, "HSE06": -2.58, "DD-PBE0": -2.71}}, "references'_moments_μB": {"the_free_atom": 5.0}, "mean_charge_levels_over_the_valence_edge_eV": {"r²SCAN": {"+4/+3": 1.12, "+3/+2": 1.55, "+2/+1": 2.05, "+1/0": 2.7}, "r²SCAN+rVV10": {"+4/+3": 1.11, "+3/+2": 1.55, "+2/+1": 2.02, "+1/0": 2.7}, "PBEsol": {"+4/+3": 1.11, "+3/+2": 1.39, "+2/+1": 1.58, "+1/0": 2.37}, "HSE06": {"+4/+3": 1.83, "+3/+2": 2.23, "+2/+1": 2.84, "+1/0": 3.41}, "DD-PBE0": {"+4/+3": 2.52, "+3/+2": 2.93, "+2/+1": 3.66, "+1/0": 4.15}}, "methods_agree_on": {"the_stablest_charge": true, "the_sign_from_its_crystal": true, "the_sign_from_the_free_atom": true}, "by_charge": {"0": {"mean_from_its_crystal_eV": {"r²SCAN": 5.84, "r²SCAN+rVV10": 5.74, "PBEsol": 5.77}, "mean_from_the_free_atom_eV": {"r²SCAN": -1.67, "r²SCAN+rVV10": -2.22, "PBEsol": -3.02, "HSE06": -1.03, "DD-PBE0": -0.89}, "r²SCAN_lowest_sites": {"cell 1": {"from_its_crystal_eV": 5.35, "film's_bonds_changed": {"broken": {"Al–O": 3, "Al–N": 2}, "made": {"Al–O": 2}}, "neighbours_Å": "O 2.09, N 2.14, N 2.26, O 2.36, O 2.45, Al 2.48, Al 2.54", "guest's_Bader_charge_e": -0.2, "cell's_moment_μB": 1.0, "guest's_Hirshfeld_moment_μB": 0.8, "highest_filled_level": {"over_the_film's_valence_edge_eV": 2.28, "share_on_the_guest": 0.6}, "lowest_empty_level": {"over_the_film's_valence_edge_eV": 3.47, "share_on_the_guest": 0.64}, "atoms_within_3.6_Å_of_the_guest_xyz": "O 0.83 -0.04 1.91; N -1.42 1.48 0.59; N 2.02 -0.45 -0.89; O -0.37 0.36 -2.30; O 1.09 2.17 -0.33; Al 0.66 -1.96 1.37; Al -1.78 -1.82 0.05; Al 1.23 -0.59 -2.48; Al 2.57 1.25 -0.65; Al -0.66 2.89 -0.35; Al -2.22 -0.06 -2.39; Al 2.17 0.98 2.42; Al -1.65 1.79 2.41; O -0.67 -2.35 2.43; O 2.56 -2.00 1.43; N -2.96 -1.41 -1.39"}, "cell 2": {"from_its_crystal_eV": 6.33, "film's_bonds_changed": "none", "neighbours_Å": "O 2.07, O 2.26, N 2.35, N 2.42, Al 2.52, Al 2.56, Al 2.60", "guest's_Bader_charge_e": -0.27, "cell's_moment_μB": 1.0, "guest's_Hirshfeld_moment_μB": 0.73, "highest_filled_level": {"over_the_film's_valence_edge_eV": 2.25, "share_on_the_guest": 0.61}, "lowest_empty_level": {"over_the_film's_valence_edge_eV": 3.6, "share_on_the_guest": 0.46}, "atoms_within_3.6_Å_of_the_guest_xyz": "O 0.27 -0.53 1.99; O -2.06 0.35 0.85; N 1.90 -1.32 -0.41; N 0.72 1.59 -1.67; Al 1.93 0.19 -1.61; Al 0.26 -2.44 -0.71; Al -2.18 -1.40 -0.18; Al 1.92 -1.06 1.50; Al -1.39 -0.14 2.46; Al -0.75 2.67 -1.42; O 1.91 2.47 0.52; O -1.40 -2.33 -1.65; O -2.24 1.74 -1.61; O -0.55 2.79 2.10"}}}, "+1": {"mean_from_its_crystal_eV": {"r²SCAN": 5.04, "r²SCAN+rVV10": 4.91, "PBEsol": 4.97}, "mean_from_the_free_atom_eV": {"r²SCAN": -2.47, "r²SCAN+rVV10": -3.05, "PBEsol": -3.82, "HSE06": -2.09, "DD-PBE0": -2.05}, "r²SCAN_lowest_sites": {"cell 1": {"from_its_crystal_eV": 4.71, "charge_correction_in_that_eV": 0.13, "film's_bonds_changed": {"broken": {"Al–N": 2, "Al–O": 2}, "made": {"Al–O": 2}}, "neighbours_Å": "O 2.08, N 2.09, N 2.17, O 2.30, O 2.44, Al 2.49, Al 2.74", "guest's_Bader_charge_e": 0.34, "cell's_moment_μB": 2.0, "guest's_Hirshfeld_moment_μB": 1.54, "highest_filled_level": {"over_the_film's_valence_edge_eV": 1.22, "share_on_the_guest": 0.59}, "lowest_empty_level": {"over_the_film's_valence_edge_eV": 2.69, "share_on_the_guest": 0.62}, "atoms_within_3.6_Å_of_the_guest_xyz": "O 0.78 -0.11 1.92; N -1.41 1.40 0.64; N 1.93 -0.48 -0.88; O -0.41 0.29 -2.24; O 1.06 2.17 -0.35; Al 0.64 -1.98 1.36; Al -1.87 -1.99 0.21; Al 1.21 -0.62 -2.51; Al 2.52 1.22 -0.64; Al -0.72 2.86 -0.32; O -0.99 -2.25 2.01; Al -2.27 -0.13 -2.33; Al 2.13 0.93 2.43; Al -1.71 1.74 2.44; O 2.51 -2.03 1.43; O 3.24 1.07 0.96; N -2.97 -1.47 -1.30; Al 3.11 -1.73 -0.23"}, "cell 2": {"from_its_crystal_eV": 5.36, "charge_correction_in_that_eV": 0.19, "film's_bonds_changed": {"broken": {"Al–O": 2}, "made": {"Al–O": 2}}, "neighbours_Å": "N 2.10, O 2.16, O 2.16, O 2.17, Al 2.50", "guest's_Bader_charge_e": 0.46, "cell's_moment_μB": 2.0, "guest's_Hirshfeld_moment_μB": 1.54, "highest_filled_level": {"over_the_film's_valence_edge_eV": 2.0, "share_on_the_guest": 0.65}, "lowest_empty_level": {"over_the_film's_valence_edge_eV": 3.31, "share_on_the_guest": 0.51}, "atoms_within_3.6_Å_of_the_guest_xyz": "N 0.47 0.79 -1.89; O -1.89 -0.94 0.46; O 0.23 -1.20 1.79; O 1.63 1.43 0.20; Al 1.58 -0.81 -1.77; Al -1.05 1.87 -1.62; Al 1.71 -1.93 1.12; Al 0.54 2.54 1.20; Al -1.47 -1.16 2.23; O -0.89 1.99 2.11; N 1.68 -2.44 -0.76; Al 2.09 1.80 -1.54; N -0.78 3.09 -0.26; O -2.50 0.83 -1.88; Al 2.80 0.90 1.43; O 1.58 1.53 2.54; Al -2.48 -2.41 -0.40; O 3.08 0.28 -1.67; Al -2.06 2.72 1.06"}}}, "+2": {"mean_from_its_crystal_eV": {"r²SCAN": 4.88, "r²SCAN+rVV10": 4.77, "PBEsol": 4.96}, "mean_from_the_free_atom_eV": {"r²SCAN": -2.62, "r²SCAN+rVV10": -3.19, "PBEsol": -3.82, "HSE06": -2.58, "DD-PBE0": -2.71}, "r²SCAN_lowest_sites": {"cell 1": {"from_its_crystal_eV": 4.75, "charge_correction_in_that_eV": 0.61, "film's_bonds_changed": {"broken": {"Al–O": 5, "Al–N": 3}, "made": {"Al–O": 6, "Al–N": 1}}, "neighbours_Å": "O 1.90, N 2.00, O 2.08, N 2.14, Al 2.45, Al 2.82, Al 3.05", "guest's_Bader_charge_e": 0.95, "cell's_moment_μB": 3.0, "guest's_Hirshfeld_moment_μB": 2.17, "highest_filled_level": {"over_the_film's_valence_edge_eV": 1.24, "share_on_the_guest": 0.59}, "lowest_empty_level": {"over_the_film's_valence_edge_eV": 2.77, "share_on_the_guest": 0.57}, "atoms_within_3.6_Å_of_the_guest_xyz": "O 0.26 -1.88 0.09; N 1.95 0.07 0.46; O -0.62 1.97 -0.22; N -2.12 -0.25 0.07; Al -1.84 1.33 0.93; Al 2.15 -1.48 -0.57; Al 0.82 0.44 -2.66; O -1.12 1.05 2.57; Al 2.03 -0.29 2.20; Al -2.44 -0.40 -1.74; Al -0.72 -0.86 2.83; O 1.56 -1.34 -2.26; O 2.20 1.36 -1.83; N -0.99 -0.60 -2.99; Al -2.96 -1.58 0.91; Al 3.36 0.88 -0.49; Al -1.64 2.56 -1.77; O -0.23 2.07 -2.87; Al 0.47 -3.54 -0.25"}, "cell 2": {"from_its_crystal_eV": 5.02, "charge_correction_in_that_eV": 0.74, "film's_bonds_changed": {"broken": {"Al–O": 9, "Al–N": 2}, "made": {"Al–O": 10}}, "neighbours_Å": "N 2.03, O 2.08, O 2.12, O 2.16, Al 3.22", "guest's_Bader_charge_e": 1.15, "cell's_moment_μB": 3.0, "guest's_Hirshfeld_moment_μB": 2.42, "highest_filled_level": {"over_the_film's_valence_edge_eV": 1.25, "share_on_the_guest": 0.52}, "lowest_empty_level": {"over_the_film's_valence_edge_eV": 2.98, "share_on_the_guest": 0.47}, "atoms_within_3.6_Å_of_the_guest_xyz": "N 0.71 -1.89 0.15; O -1.31 -0.50 -1.53; O 1.58 0.24 1.38; O -0.75 2.02 -0.12; Al -2.70 -0.26 -0.25; O 1.71 1.58 -1.51; Al 1.51 -1.54 1.81; Al 0.22 2.40 -1.57; O -0.06 -1.11 2.82; Al 1.89 -2.07 -1.28; N -2.56 -1.81 0.65; Al -1.73 -1.54 2.24; Al 1.65 1.64 2.42; O 0.79 -1.87 -2.76; Al -1.46 -2.30 -2.14; O 3.25 -0.86 -1.15; Al 0.03 -3.52 0.45; O -0.73 1.92 -2.95"}}}, "+3": {"mean_from_its_crystal_eV": {"r²SCAN": 5.24, "r²SCAN+rVV10": 5.09, "PBEsol": 5.14}, "mean_from_the_free_atom_eV": {"r²SCAN": -2.27, "r²SCAN+rVV10": -2.87, "PBEsol": -3.65, "HSE06": -2.46, "DD-PBE0": -2.66}, "r²SCAN_lowest_sites": {"cell 1": {"from_its_crystal_eV": 5.05, "charge_correction_in_that_eV": 1.44, "film's_bonds_changed": {"broken": {"Al–O": 5, "Al–N": 3}, "made": {"Al–N": 1, "Al–O": 5}}, "neighbours_Å": "O 1.81, N 1.93, O 1.99, N 2.15, Al 2.83, Al 3.08", "guest's_Bader_charge_e": 1.31, "cell's_moment_μB": 2.0, "guest's_Hirshfeld_moment_μB": 1.39, "highest_filled_level": {"over_the_film's_valence_edge_eV": 0.35, "share_on_the_guest": 0.57}, "lowest_empty_level": {"over_the_film's_valence_edge_eV": 1.83, "share_on_the_guest": 0.53}, "atoms_within_3.6_Å_of_the_guest_xyz": "O -0.28 -1.79 0.06; N 1.88 0.25 0.32; O -0.45 1.84 -0.60; N -2.15 0.08 0.01; Al -1.77 1.78 0.66; Al 2.35 -1.17 -0.81; Al -0.71 -0.57 2.68; O -1.08 1.37 2.35; Al 2.04 -0.07 2.10; Al -2.40 -0.18 -1.83; Al 0.88 0.70 -2.86; O 1.61 -1.07 -2.39; N -0.94 -0.34 -3.09; Al -2.94 -1.31 0.83; O 2.20 1.60 -1.92; Al 0.44 -3.29 -0.37; N 1.05 -1.19 3.11; O 2.20 -2.83 -0.22"}, "cell 2": {"from_its_crystal_eV": 5.43, "charge_correction_in_that_eV": 1.74, "film's_bonds_changed": {"broken": {"Al–O": 9, "Al–N": 2}, "made": {"Al–O": 9}}, "neighbours_Å": "N 2.00, O 2.08, O 2.09, O 2.14, O 2.47", "guest's_Bader_charge_e": 1.69, "cell's_moment_μB": 4.0, "guest's_Hirshfeld_moment_μB": 3.04, "highest_filled_level": {"over_the_film's_valence_edge_eV": 0.15, "share_on_the_guest": 0.57}, "lowest_empty_level": {"over_the_film's_valence_edge_eV": 1.75, "share_on_the_guest": 0.58}, "atoms_within_3.6_Å_of_the_guest_xyz": "N 0.65 -1.88 0.13; O 1.53 0.24 1.38; O -1.41 -0.47 -1.46; O -0.93 1.93 -0.09; O 1.46 1.38 -1.44; Al 1.45 -1.55 1.81; Al 0.05 2.38 -1.55; Al -2.90 -0.22 -0.36; O -0.16 -1.08 2.77; Al 1.82 -2.11 -1.31; N -2.62 -1.67 0.67; Al 1.57 1.66 2.42; Al -1.83 -1.58 2.29; O 0.67 -1.86 -2.75; O 3.15 -0.88 -1.15; Al -1.53 -2.28 -2.14; Al -0.06 -3.51 0.44"}}}, "+4": {"mean_from_its_crystal_eV": {"r²SCAN": 6.02, "r²SCAN+rVV10": 5.85, "PBEsol": 5.6}, "mean_from_the_free_atom_eV": {"r²SCAN": -1.48, "r²SCAN+rVV10": -2.11, "PBEsol": -3.18, "HSE06": -1.95, "DD-PBE0": -2.18}, "r²SCAN_lowest_sites": {"cell 1": {"from_its_crystal_eV": 5.88, "charge_correction_in_that_eV": 2.48, "film's_bonds_changed": {"broken": {"Al–N": 3, "Al–O": 2}, "made": {"Al–O": 4}}, "neighbours_Å": "N 1.77, O 1.83, O 1.97, N 2.08, Al 2.96, Al 2.99", "guest's_Bader_charge_e": 1.63, "cell's_moment_μB": 1.0, "guest's_Hirshfeld_moment_μB": 0.69, "highest_filled_level": {"over_the_film's_valence_edge_eV": -0.27, "share_on_the_guest": 0.54}, "lowest_empty_level": {"over_the_film's_valence_edge_eV": 1.21, "share_on_the_guest": 0.5}, "atoms_within_3.6_Å_of_the_guest_xyz": "N 1.64 0.07 0.66; O -0.49 -1.76 -0.14; O -0.33 1.89 -0.48; N -2.06 0.18 0.17; Al -1.60 1.89 0.85; Al 2.45 -1.05 -0.59; Al -2.31 -0.15 -1.69; O -0.77 1.37 2.43; Al 1.01 0.75 -2.68; Al -0.60 -0.50 2.89; O 1.78 -0.99 -2.20; N -0.83 -0.31 -2.91; Al -2.80 -1.26 1.00; Al 2.19 -0.04 2.37; Al 0.50 -3.19 -0.23; O 2.31 1.64 -1.70; O 2.27 -2.72 -0.03; Al -1.35 2.74 -1.83"}, "cell 2": {"from_its_crystal_eV": 6.16, "charge_correction_in_that_eV": 2.85, "film's_bonds_changed": {"broken": {"Al–O": 6, "Al–N": 1}, "made": {"Al–O": 4}}, "neighbours_Å": "O 1.94, O 2.06, N 2.09, O 2.12, O 2.12, O 2.15", "guest's_Bader_charge_e": 2.13, "cell's_moment_μB": 3.0, "guest's_Hirshfeld_moment_μB": 2.24, "highest_filled_level": {"over_the_film's_valence_edge_eV": -0.49, "share_on_the_guest": 0.54}, "lowest_empty_level": {"over_the_film's_valence_edge_eV": 1.61, "share_on_the_guest": 0.64}, "atoms_within_3.6_Å_of_the_guest_xyz": "O -1.60 -0.11 1.09; O 1.38 -0.03 1.53; N 0.19 -2.06 0.33; O -1.49 -0.28 -1.48; O -0.53 2.06 0.05; O 1.32 0.97 -1.39; Al 0.20 2.29 -1.57; Al -1.39 -1.89 1.53; Al 1.23 -1.84 1.92; Al 1.52 -2.34 -1.03; Al -2.95 -0.38 -0.24; O 2.91 -1.13 -0.98; O 0.64 -1.99 -2.57; Al 1.42 1.33 2.68; O -0.37 -1.47 2.98; Al -1.21 0.27 -3.22; Al 2.93 0.38 -1.90; N -2.82 -2.19 0.35"}}}}, "doubts": ["The cells are too small for a higher charge, which may be stabler."], "run_times": ["the guest's starting places, by geometry alone, 2 runs: 6 to 7 s each on 4 vCPUs (AMD EPYC 9755).", "relaxations with a learned potential, and not DFT, 20 runs (113 atoms): 7 to 22 s each on one shared H100.", "relaxations at each charge, in r²SCAN at the searches' cutoff, in our DFT code, 2 runs (113 atoms): 316 to 322 s each on one H100.", "single points in r²SCAN, then r²SCAN+rVV10, then PBEsol, with the search for lower states, in our DFT code, 12 runs (112 to 113 atoms): 37 to 314 s each on 8 vCPUs (AMD EPYC, AMD EPYC 9755).", "single points in HSE06, then DD-PBE0, with the search for lower states, in our DFT code, 2 runs (112 atoms): 12 to 13 s each on one H200.", "single points in HSE06, then DD-PBE0, with the search for lower states, in our DFT code, 10 runs (113 atoms): 29 to 40 s each on one H100.", "relaxations of the film with the guest taken out, in r²SCAN at the searches' cutoff, in our DFT code, 2 runs (112 atoms): 347 to 468 s each on 4 vCPUs (AMD EPYC 9755).", "single points in r²SCAN, with the search for lower states, in our DFT code, 2 runs (112 atoms): 199 to 228 s each on 8 vCPUs (AMD EPYC 9755).", "relaxations at each charge, in r²SCAN at the searches' cutoff, in our DFT code (113 atoms): 2,360 s on 4 vCPUs (AMD EPYC 9755).", "the free atom in r²SCAN, in our DFT code (1 atoms): 25 s on 8 vCPUs (AMD EPYC).", "the free atom in r²SCAN+rVV10, in our DFT code (1 atoms): 38 s on 8 vCPUs (AMD EPYC).", "the free atom in PBEsol, in our DFT code (1 atoms): 18 s on 8 vCPUs (AMD EPYC).", "the free atom in HSE06, in our DFT code (1 atoms): 29 s on 8 vCPUs (AMD EPYC).", "the free atom in DD-PBE0, in our DFT code (1 atoms): 38 s on 8 vCPUs (AMD EPYC 9755).", "the guest's own crystal, relaxed in r²SCAN, in our DFT code (2 atoms): 18 s on 8 vCPUs (AMD EPYC).", "the guest's own crystal, relaxed in r²SCAN+rVV10, in our DFT code (2 atoms): 19 s on 8 vCPUs (AMD EPYC).", "the guest's own crystal, relaxed in PBEsol, in our DFT code (2 atoms): 13 s on 8 vCPUs (AMD EPYC)."]}